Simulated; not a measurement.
{"film": "amorphous Ga–Zn oxide (Ga:Zn = 2:1)", "defect": "one added H", "method": "Plane-wave PAW DFT in VASP 6.6.1, with the potentials In_d, Ga_d_GW, Zn, O and H, at 450 eV, in a periodic amorphous cell of about 72 metal atoms, made self-consistent at the one k-point (¼, ¼, ¼). Each run begins with a rough one in PBEsol, which in a charged cell gives a BRMIX warning, as it starts from neutral atoms. Every run is a single point at a structure that r²SCAN relaxed in our DFT code, in a cell that a learned potential had quenched. A defect's structure is a minimum from a search about one site. It needn't be the lowest there, nor its charge the stable one. The cell has one defect for about 100 O, and a uniform background cancels any charge. Its O are matched to the perfect film's by the least movement, which also names any vacant site, and a distance from the defect is from the nearest of that site and its H. r²SCAN and LAK are meta-GGAs, and HSE06 is a screened hybrid. A shift is a core electron's binding energy, as XPS sees it, less its element's mean in the perfect cell. An initial-state shift has no hole, and is that of the depth of r²SCAN's 1s level, for the metals too. A shift with the hole comes from the cost in total energy of taking an electron from one atom's O 1s, In 3d, Ga 2p or Zn 2p shell and out of the cell, while the valence electrons relax, without spin, and the atoms and the other core electrons are held. That cost less the 1s level's depth is set against its mean over eight O, or two atoms of that metal, drawn at random from the perfect cell, and the difference is added to the initial-state shift. A defect's cell is aligned with the perfect one on the levels of the half of the atoms that lie furthest from the defect. The atoms described are any hydroxyl's O, the nearest metal to any H on metal and, where electrons are trapped, the nearby metal or pair of metals whose spheres gain most s electrons in r²SCAN. Beside an H, those must also match the metals that hold the electrons in our DFT code. If that leaves no O or no metal, the most changed one is added, which is that within 4 Å whose 1s level the defect moves most, up or down. In, Ga and Zn count as bonded to O within 2.65, 2.35 and 2.5 Å, and to H within 2.45, 2.2 and 2.25, and H to O within 1.3.", "film's_making": "The film is modelled by 8 cubic, periodic and stoichiometric cells of 168 atoms, with no surface and no hydrogen of their own. A learned potential cooled each from a melt, at 10 K/ps from 1,900 to 700 K, at no pressure. r²SCAN relaxed the cells to zero pressure, though a cube keeps a shear stress of about 1 GPa, and aged them: it put a vacancy (neutral, and +2) or a proton at each O, or a hydride beside each metal atom, relaxed, undid that and relaxed again, and kept any form that was over 0.04 eV lower with no O–O or metal–metal bond. A wider search can still find lower ones. A sputtered or ALD film isn't made so, and its structure may differ.", "known_errors": "An initial-state shift can have the wrong sign beside a defect: in our first 450 or so defects, r²SCAN's hole added 0.4 to 1.0 eV at a hydroxyl, and took 0.3 to 1.0 eV from a metal with trapped electrons, 0.2 ± 0.1 from a hydride's metal and 0.1 ± 0.2 from an O beside a vacancy. Beside a charged defect that was alone, with no free carriers, the shifts would be roughly 0.2 eV higher for each positive charge and lower for each negative one, which can be 100% of them, and that isn't added. The few drawn atoms leave the zero of the shifts with a hole unsure by about 0.04 eV, or 8% of a shift of 0.5 eV. In five defects' cells, a cutoff of 600 eV or four k-points moved r²SCAN's shifts by at most 0.01 eV, or 2% of their mean size. Between gases, such shifts were within about 5% of those of PySCF with all electrons, though each metal had only two or three gases. No larger cell was tried, and no second code has repeated a film.", "lab_check": "Against hydroxyls' measured O 1s shifts in eight crystalline hydroxides and oxyhydroxides, r²SCAN's were 14% (0.16 eV) off on average, mostly too small, which passes our bar of 25%. LAK's and HSE06's were 12% off. In amorphous InGaZnO₄, ZnGa₂O₄ and ZnAl₂O₄, seven separations of O 1s from a metal's line, less the same in that metal's own oxide, were 92% (0.23 eV) off in r²SCAN, which misses that bar, though the sources themselves scatter by 0.1 to 0.3 eV. The shifts of metal–metal bonds in GaSe and InSe had the right sign and were 33% too small, but are too few for a test. No shift at a vacancy or a hydride was checked.", "series": "XPS shifts: added H atoms in amorphous Ga–Zn oxide (Ga:Zn = 2:1)", "cell": {"name": "cell 5, site 118", "atoms_with_no_defect": "Ga48 Zn24 O96", "side_Å": 12.79, "film's_density_g/cm³": 5.08}, "charge": "−1", "hydrogen_is": "a hydroxyl", "atoms_within_4_Å_of_the_defect_or_described_below,_by_their_numbers_in_this_cell,_xyz_in_Å": "H 168: 0.00 0.00 0.00; O 119: 0.67 -0.53 0.49; O 109: -1.25 0.91 -1.06; Ga 36: 1.20 -2.05 -0.51; O 118: -0.69 1.83 1.51; Zn 71: 0.11 -0.81 2.37; Zn 53: 2.24 1.18 -0.33; Zn 68: -1.04 -0.72 -2.26; Ga 29: -2.24 1.41 0.54; O 94: 0.84 -1.38 -2.19; Ga 1: -0.30 2.33 -1.77; O 108: 0.98 2.74 -0.53; O 154: -2.83 -0.32 1.01; Ga 24: 2.13 0.02 -2.38; O 160: -2.34 -1.89 -1.44; O 102: 0.14 -2.74 2.08; O 162: 0.13 -3.56 -0.53; O 148: 1.25 0.35 3.42; Zn 54: 0.46 3.48 1.17; O 153: 0.93 1.82 -3.12; O 83: -1.56 -0.29 3.40; O 147: 3.32 1.43 1.21; Ga 33: -1.52 1.58 3.13; Ga 22: -3.61 -1.25 -0.32; O 76: 2.95 -2.56 -0.23", "about_this_form": ["A wider search in r²SCAN has since found a lower form at this site and charge.", "Its H is bonded as at charge +1, and metals nearby trap the two further electrons. Except in Ga-rich films with no In, such forms nearly always lie over their site's form at +1 in HSE06, even with the Fermi level at the conduction edge.", "The film doesn't go back once this defect is undone, so its changes include a lasting rearrangement."], "atoms": [{"line": "O 1s of atom 119", "is": "a hydroxyl's O", "neighbours_(and_how_many_O_each_metal_has)": "Ga at 1.90 Å (4 O), Zn at 1.98 Å (4 O), Zn at 2.46 Å (3 O); H at 0.987 Å", "from_the_defect_Å": 0.99, "in_the_perfect_film": "Ga at 1.81 Å (4 O), Zn at 1.92 Å (4 O), Zn at 1.96 Å (4 O)", "moved_from_there_Å": 0.14, "initial-state_shift_in_r²SCAN_eV": 0.96, "of_which_the_change_from_the_perfect_film_eV": 1.28, "shift_with_the_hole_eV": {"r²SCAN": 1.35, "LAK": 1.47, "HSE06": 1.35}}, {"line": "Ga 2p of atom 24", "is": "a metal with a share of the trapped electrons", "neighbours": "O at 1.84, 1.91 and 2.28 Å; nearest metal Zn at 2.36 Å", "from_the_defect_Å": 3.2, "in_the_perfect_film": "O at 1.82, 1.84, 1.87 and 1.91 Å; nearest metal Ga at 2.93 Å", "moved_from_there_Å": 2.29, "s_electrons_gained_in_r²SCAN": 0.19, "initial-state_shift_in_r²SCAN_eV": 0.04, "of_which_the_change_from_the_perfect_film_eV": -0.31, "shift_with_the_hole_eV": {"r²SCAN": -0.37, "LAK": -0.36, "HSE06": -0.41}}, {"line": "Zn 2p of atom 53", "is": "a metal with a share of the trapped electrons", "neighbours": "O at 1.90, 2.01 and 2.46 Å; nearest metal Ga at 2.36 Å", "from_the_defect_Å": 2.55, "in_the_perfect_film": "O at 1.92, 1.93, 1.99 and 2.24 Å; nearest metal Zn at 2.91 Å", "moved_from_there_Å": 1.17, "s_electrons_gained_in_r²SCAN": 0.1, "initial-state_shift_in_r²SCAN_eV": 0.61, "of_which_the_change_from_the_perfect_film_eV": 0.66, "shift_with_the_hole_eV": {"r²SCAN": -0.02, "LAK": -0.03, "HSE06": -0.09}}], "other_atoms_within_4_Å": {"columns": "the atom (and its neighbours), its distance from the defect in Å, its initial-state shift in r²SCAN, and the change in that from the perfect film, in eV", "rows": ["O 109 (Ga2Zn) 1.87 -0.04 0.32", "Ga 36 (4 O) 2.43 0.37 0.42", "O 118 (Ga2Zn, was Ga2Zn2) 2.47 -0.30 -0.16", "Zn 71 (4 O) 2.51 0.21 0.25", "Zn 68 (4 O) 2.59 -0.27 -0.05", "Ga 29 (5 O) 2.70 0.20 0.12", "O 94 (Ga2Zn) 2.72 -0.17 -0.43", "Ga 1 (4 O) 2.94 0.07 0.46", "O 108 (GaZn2) 2.96 -0.54 0.08", "O 154 (Ga3) 3.03 0.19 0.17", "O 160 (Ga2Zn) 3.33 0.21 0.19", "O 102 (Ga2Zn) 3.44 0.04 0.25", "O 162 (Ga3) 3.61 0.63 0.24", "O 148 (Ga2Zn) 3.66 0.20 0.14", "Zn 54 (5 O, was 6 O) 3.70 -0.31 0.09", "O 153 (Ga3Zn, was Ga2Zn) 3.73 0.63 0.75", "O 83 (Ga3Zn) 3.75 0.45 0.23", "O 147 (GaZn2) 3.81 -0.09 0.30", "Ga 33 (4 O) 3.82 -0.05 0.05", "Ga 22 (4 O) 3.83 0.11 0.15", "O 76 (Ga2Zn) 3.91 0.43 0.22"]}, "initial-state_shifts_in_r²SCAN_of_the_cell's_95_O_other_than_a_hydroxyl's": {"mean_change_from_the_perfect_film_of_the_13_within_4_Å_eV": 0.18, "greatest_eV": {"here": 1.03, "at_the_same_sites_in_the_perfect_film": 0.9}, "number_over_+0.8_eV": {"here": 1, "at_the_same_sites_in_the_perfect_film": 1}}, "rough_addition_to_the_shifts_beside_the_defect_if_it_were_alone,_with_no_background_or_free_carriers,_as_a_point_charge_in_the_film's_calculated_static_permittivity_eV": -0.26, "mean_seconds_for_one_hole_on_16_vCPUs,_with_the_last_two_starting_from_r²SCAN's_orbitals": {"the start in PBEsol": 219, "r²SCAN": 264, "LAK": 268, "HSE06": 2562}, "run_times": ["r²SCAN ground state, with core levels and field gradients, in VASP, 2 runs (168 to 169 atoms): 568 to 681 s each on 16 vCPUs (AMD EPYC).", "single points with a core hole in r²SCAN, then LAK, then HSE06, in VASP, 3 runs (169 atoms): 2,678 to 3,751 s each on 16 vCPUs (AMD EPYC, Intel Xeon).", "LAK ground state, with core levels and field gradients, in VASP (169 atoms): 628 s on 16 vCPUs (AMD EPYC).", "HSE06 ground state, with core levels and field gradients, in VASP (169 atoms): 2,560 s on 16 vCPUs (AMD EPYC)."]}